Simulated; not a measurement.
{"formula": "MgMnNi2C", "space_group": "P4/mmm", "property": "plasma frequency and Fermi velocity", "method": {"name": "r²SCAN", "program": "The DFT code and BoltzTraP2 26.3.1", "known_error": "In our tests on 28 metals, its plasma frequencies missed the measured ones by 13% in the median and were mostly too high, most of all in the magnets Fe and FeSn, at 1.7 and 2.6 times the measured."}, "notes": ["BoltzTraP2 interpolated the bands from 180 irreducible k-points. The sums over the Fermi surface are at 300 K, without spin–orbit coupling. The plasma frequency is Drude's, unscreened. All electrons are taken to have one mean free path λ, which isn't calculated. Correlations that make electrons heavier are left out.", "These are the figures of the magnetic order that is given, and can change much with that order.", "The remaining notes are on the crystal's structure and ground state.", "r²SCAN can give a metal moments that are too large, or that the real one lacks, and can choose the wrong order."], "values": {"plasma_frequency_eV": 2.71, "rms_fermi_velocity_1e5_m_per_s": 3.22, "resistivity_times_mean_free_path_1e-16_ohm_m2": 22.2, "lowest_plasma_frequency_eV": 2.59, "highest_plasma_frequency_eV": 2.95, "resistivity_times_mean_free_path_along_best_axis_1e-16_ohm_m2": 18.3, "resistivity_times_mean_free_path_along_worst_axis_1e-16_ohm_m2": 24.9}, "structure": {"cell": {"a": 3.862, "c": 3.829}, "sites": [["Mg", "1a", 0, 0, 0], ["Mn", "1c", 0.5, 0.5, 0], ["Ni", "2e", 0, 0.5, 0.5], ["C", "1d", 0.5, 0.5, 0.5]], "relaxed_in": "r²SCAN", "starting_structure": "a calculated one from the Alexandria database"}, "ground_state": {"method": "r²SCAN", "program": "dft", "energy_above_hull_meV_per_atom": 80, "magnetic_order": "antiferromagnetic"}, "notes_on_the_results": {"notes": ["The plasma frequency is 2.59 eV in the ab plane and 2.95 along c, with a root mean square of 2.71. On their own k-mesh, these sums have 0.31 states per eV and atom at the Fermi level.", "The resistivity times λ is 24.9 × 10⁻¹⁶ Ω m² in the ab plane and 18.3 along c, with a harmonic mean of 22.2."]}, "run_times": {"this_property": ["r²SCAN single point with band energies, 3 runs (10 atoms, 784 k-points, spin-polarised): from 15 s (bands at 80 k-points) to 20 s (bands at 320 k-points) on 16 vCPUs (AMD EPYC), summing to 53 s.", "BoltzTraP2, band interpolation and Boltzmann transport, 2 runs (10 atoms, 10 bands): 4 s (80 irreducible k-points) and 4 s (180 irreducible k-points) on 4 vCPUs (AMD EPYC).", "Together these used 15 vCPU-minutes."]}}